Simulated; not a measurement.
{"formula": "LaGeN2", "space_group": "C2/c", "property": "relaxed structure and formation energy", "method": {"name": "r²SCAN", "program": "dft", "known_error": "On compounds other than oxides and halides in our tests, it missed measured formation enthalpies by 0.06 eV per atom and volumes by 1.6% on average. Its competing phases and elements may have used any of our builds. Put on one zero, their energies agreed within 0.13 meV per atom in nine of ten, but about one magnetic run in fifty ended in another state."}, "notes": ["The hull is built from a list of measured and predicted phases of these elements, in the same method. Most of those were relaxed by a learned potential and then loosely by DFT, which in a few left the potential's cell as it was.", "A label such as La1 counts that element's sites, in the structure's order.", "The formation energy is relative to double hcp La, diamond Ge and N₂ molecules.", "Our list of phases has no other structure of this formula, so none was compared.", "The gap in r²SCAN is typically 20 to 30% too narrow, by our tests."], "caution": "Some of these results are doubtful; see the notes after them.", "values": {"formation_energy_eV_per_atom": -0.878, "energy_above_hull_meV_per_atom": 64, "cohesive_energy_eV_per_atom": 5.23, "band_gap_eV": 1.67, "gap_is_direct": true, "least_direct_gap_eV": 1.67, "density_g_per_cm3": 6.2, "volume_Å3_per_atom": 16.03, "magnetic_order": "none", "dimensions_of_bonding": 3, "is_polar": false, "nearest_neighbours_Å": {"Ge–N": 1.86, "La–N": 2.36}, "neighbours": {"La1": "8 N (3 at 2.36 to 2.46 and 5 at 2.89 to 3.50 Å), 6 Ge at 3.18 to 3.69 Å and 3 La (1 at 3.77, 1 at 3.97 and 1 at 4.01 Å)", "La2": "6 N at 2.42 to 2.94 Å, 5 Ge at 3.09 to 3.39 Å and 2 La at 3.97 and 4.01 Å [1 more Ge at 3.97 Å]", "Ge1": "3 N (1 at 1.89, 1 at 1.92 and 1 at 1.97 Å), 2 Ge at 3.05 and 3.13 Å and 5 La at 3.15 to 3.36 Å", "Ge2": "4 N at 1.86 to 1.89 Å, 3 Ge (2 at 3.05 and 1 at 3.13 Å) and 5 La at 3.09 to 3.49 Å [GeN₄ tetrahedron, angles 102 to 120°]", "N1": "2 Ge at 1.87 Å (109° apart) and 4 La (2 at 2.80 and 2 at 3.29 Å)", "N2": "2 Ge at 1.89 Å (129° apart) and 2 La at 2.45 Å", "N3": "2 Ge at 1.89 and 1.92 Å (111° apart) and 4 La (1 at 2.43, 2 at 2.94 and 1 at 3.41 Å)", "N4": "2 Ge at 1.88 and 1.97 Å (105° apart) and 3 La (1 at 2.67, 1 at 2.73 and 1 at 2.89 Å)", "N5": "1 Ge at 1.86 Å and 3 La (1 at 2.36, 1 at 2.42 and 1 at 2.46 Å)"}, "lowest_mixture_of_other_formulas": [{"formula": "La5Ge3N9", "space_group": "Aea2", "share_of_atoms": 0.759, "formation_energy_eV_per_atom": -1.076, "structure_is_by_analogy": true}, {"formula": "La3Ge6N11", "space_group": "P4bm", "share_of_atoms": 0.179, "formation_energy_eV_per_atom": -0.705, "structure_is_by_analogy": true}, {"formula": "Ge", "share_of_atoms": 0.062}], "energy_above_that_mixture_meV_per_atom": 64}, "structure": {"cell": {"a": 13.992, "b": 6.973, "c": 12.274, "beta": 121.07}, "sites": [["La", "8f", 0.1391, 0.0663, 0.4662], ["La", "8f", 0.1464, 0.3971, 0.1579], ["Ge", "8f", 0.0924, 0.1504, 0.6988], ["Ge", "8f", 0.1009, 0.4487, 0.8853], ["N", "4e", 0, 0.3964, 0.25], ["N", "4e", 0, 0.9668, 0.25], ["N", "8f", 0.0218, 0.2956, 0.9399], ["N", "8f", 0.1917, 0.333, 0.832], ["N", "8f", 0.1909, 0.403, 0.5287]], "relaxed_in": "r²SCAN", "before_relaxation": {"source": "a calculated one from the Alexandria database", "space_group": "C2/c", "cell": {"a": 13.306, "b": 7.379, "c": 12.149, "beta": 115}, "sites": [["La", "8f", 0.1115, 0.1334, 0.4435], ["La", "8f", 0.154, 0.408, 0.1479], ["Ge", "8f", 0.0856, 0.1387, 0.681], ["Ge", "8f", 0.104, 0.4244, 0.8744], ["N", "4e", 0, 0.4168, 0.25], ["N", "4e", 0, 0.9854, 0.25], ["N", "8f", 0.0258, 0.2876, 0.9476], ["N", "8f", 0.1826, 0.3057, 0.7987], ["N", "8f", 0.1987, 0.4296, 0.5019]]}}, "notes_on_the_results": {"notes": ["DFT reaches this structure both by itself and after a learned potential has taken the relaxation's first steps. No distortion of lower symmetry was looked for, except any that an order of spins or orbitals brings, so the crystal may be unstable against one.", "The crystal's relaxation moved far from the starting structure.", "Through its 8 N, La1 shares edges with 8 La and 5 Ge, and corners with 4 La and 4 Ge. Through its 6 N, La2 shares edges with 5 La and 4 Ge, and corners with 7 La (La–N–La 92 to 180°) and 3 Ge. Through its 3 N, Ge1 shares edges with 3 La, and corners with 4 La and 3 Ge (Ge–N–Ge 105 to 129°). Through its 4 N, Ge2 shares edges with 6 La, and corners with 3 La and 3 Ge (Ge–N–Ge 105 to 111°).", "No moments survive from a start with parallel spins.", "The band gap is direct, at the zone-boundary point k = (1, 0, 0). Here k is in the reciprocal axes of the conventional cell."]}, "run_times": {"relaxation_and_ground_state": ["The learned potential PET-MAD, first guess at the structure, which DFT may not use (32 atoms): 26 s on 4 vCPUs (AMD EPYC).", "r²SCAN single point, 3 runs (32 atoms): from 43 s (18 k-points, spin-polarised) to 2.7 min (81 k-points) on 4 vCPUs, summing to 5.1 min.", "r²SCAN relaxation (32 atoms, 24 k-points, 7 steps): 14 s on 16 vCPUs (AMD EPYC).", "r²SCAN relaxation, 2 runs (32 atoms): 19 s (12 k-points, 2 steps) and 42 s (15 k-points, 9 steps) on 4 vCPUs.", "r²SCAN single point with band energies (32 atoms, 24 k-points, bands at 64 k-points): 53 s on 4 vCPUs (AMD EPYC 9R45).", "r²SCAN single point with band energies (32 atoms, 24 k-points, bands at 5 k-points): 9 s on 16 vCPUs (AMD EPYC).", "Together these used 36 vCPU-minutes."]}}